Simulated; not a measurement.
{"formula": "FeGe4P4", "space_group": "P1", "property": "refractive index and optical absorption", "method": {"name": "r²SCAN by independent particles, moved to HSE06's gap, without excitons, local fields, phonons or spin–orbit coupling", "program": "dft", "known_error": "In our tests on 54 crystals with direct gaps over 1.2 eV, it missed the refractive index measured below the gap by 3% on average, while Abbe numbers were about a quarter too high, and absorption near the edge was often only half the measured."}, "notes": ["The onsets share the error of HSE06's gap. In our tests on eight compounds of Cr, Fe, Co or Ni without moments, HSE06's gap was always wider than the measured one, by 0.5 to 2.3 eV, about as much as it lay above plain r²SCAN's.", "Coordinates of k are in the reciprocal axes of the conventional cell.", "The remaining notes are on the crystal's structure and ground state.", "r²SCAN puts the magnetic metals Cr, Fe and Co too low in energy beside many of their compounds, so one that has been made can seem unstable, most of all where that element is among its competing phases."], "caution": "Some of these results are doubtful; see the notes after them.", "values": {"refractive_index_at_long_wavelengths": 3.78, "electronic_permittivity": 14.3, "refractive_index_at_589_nm": 4.55, "refractive_index_at_589_nm_by_polarisation": {"at 27° from c": 4.38, "at 8° from b": 4.52, "at 47° from a": 4.74}, "birefringence_at_long_wavelengths": 0.207, "birefringence_at_589_nm": 0.354, "abbe_number": null, "onset_of_direct_absorption_at_1_per_μm_eV": 1.96, "onset_above_band_gap_eV": 0.27, "onset_of_direct_absorption_at_10_per_μm_eV": 2.47, "direct_absorption_at_589_nm_per_μm": 3.3, "efficiency_of_an_ideal_solar_cell_0.5_μm_thick_by_direct_absorption_percent": 20.2}, "structure": {"cell": {"a": 5.015, "b": 5.696, "c": 6.232, "alpha": 85.43, "beta": 68.57, "gamma": 70.45}, "sites": [["Fe", "1a", 0, 0, 0], ["Ge", "1a", 0.2385, 0.3273, 0.4275], ["Ge", "1a", 0.3456, 0.5839, 0.8851], ["Ge", "1a", 0.6757, 0.7654, 0.2153], ["Ge", "1a", 0.8419, 0.963, 0.6921], ["P", "1a", 0.1503, 1.0018, 0.3008], ["P", "1a", 0.3185, 0.2039, 0.7722], ["P", "1a", 0.6429, 0.3807, 0.1135], ["P", "1a", 0.761, 0.6288, 0.5624]], "relaxed_in": "r²SCAN", "starting_structure": "a calculated one from the Alexandria database"}, "ground_state": {"method": "r²SCAN", "program": "dft", "energy_above_hull_meV_per_atom": 72, "magnetic_order": "none"}, "notes_on_the_results": {"notes": ["Every transition is moved up by 0.62 eV, which makes the least direct gap 1.87 eV, as in HSE06. The band gap in HSE06 is 1.69 eV, and without phonons nothing is absorbed between the two.", "The transition across r²SCAN's least direct gap, at a point near k = (0.29, 0, 0), is weak: its Kane energy 2|p|²/m is 0.33 eV, as a mean over polarisations. The first transition at that point whose mean Kane energy is 1 eV or more lies 1.27 eV higher.", "Some polarisation reaches 1 per μm at 1.89 eV, and at 2.11 eV all of them do, a spread of 0.22 eV. The first polarisation lies at 34° from a and the last at 42° from a, 68° apart.", "Up to 9 eV, the mean ε₂, smoothed by 0.1 eV, has a peak of 25 at 4.3 eV.", "Light of 589 nm lies above the direct gap, so the index there is the real part of a complex one, which we haven't tested and which can change fast with the wavelength. The mean index rises by 0.6620 from 656 to 486 nm, for an Abbe number of 5.4, which doesn't count, since the crystal absorbs at or near those wavelengths.", "Sunlight (AM1.5G) offers 22.8 mA/cm² above the band gap of 1.69 eV, of which a film 500 nm thick on a mirror, with no reflection at its front, absorbs 15.9 by direct transitions. With only the radiative loss of a perfect absorber with that gap, a film's efficiency would be 20.2%.", "If this gap lies between the filled and the empty d levels of Fe, HSE06 may overstate it, since in pyrite it sets such levels over 1 eV farther apart than GW does (Zhang and Jiang, 2021, Front. Chem. 9, 747972). The onsets would then be too high, and the index too low.", "The remaining notes are on the crystal's structure and ground state.", "At its size, the gap in r²SCAN is typically 20 to 40% too narrow, by our tests, and can be under half the real one."]}, "run_times": {"this_property": ["HSE06 single point with band energies (9 atoms, 120 k-points, bands at 7 k-points): 39 s on 16 vCPUs (AMD EPYC).", "r²SCAN single point with independent-particle optics (9 atoms, 120 k-points, 60-point k-mesh for the optics, 83 bands, k·p interpolation between the k-points): 32 s on 4 vCPUs (AMD EPYC).", "r²SCAN single point with independent-particle optics (9 atoms, 120 k-points, 1 k-point for the optics, 18 empty bands): 24 s on 4 vCPUs (AMD EPYC).", "Together these used 14 vCPU-minutes."]}}